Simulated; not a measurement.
{"formula": "Cs3Pb2MgBr9", "space_group": "P-3m1", "property": "relaxed structure and formation energy", "method": {"name": "r²SCAN+rVV10", "program": "dft"}, "notes": ["A learned potential took the relaxation's first steps, and DFT finished it. No distortion of lower symmetry was looked for, except any that an order of spins or orbitals brings, so the crystal may be unstable against one.", "The values with spin–orbit coupling rest on a further run, with no atom moved. All the others leave it out. In our tests on four compounds of Pb, formation energies lay 0.12 eV per atom below measured enthalpies on average without the coupling, and 0.03 below with it.", "The hull is built from a list of measured and predicted phases of these elements, in the same method. Most of those were relaxed by a learned potential and then loosely by DFT, which in a few left the potential's cell as it was.", "Without spin–orbit coupling, which lowers free atoms of Tl, Pb, Bi and Po, the cohesive energy is too high.", "A label such as Cs1 counts that element's sites, in the structure's order.", "The formation energy is relative to bcc Cs, fcc Pb, hcp Mg and solid Br₂.", "Our list of phases has no other structure of this formula, so none was compared.", "Without spin–orbit coupling, the gap in r²SCAN+rVV10 of a halide of Tl or Pb is typically about 10% too narrow.", "With spin–orbit coupling a gap in r²SCAN+rVV10 is usually too narrow, so it needn't be nearer the real one than the gap without."], "values": {"formation_energy_eV_per_atom": -1.6, "energy_above_hull_meV_per_atom": 31, "cohesive_energy_eV_per_atom": 3.18, "band_gap_eV": 3.15, "gap_is_direct": false, "least_direct_gap_eV": 3.26, "density_g_per_cm3": 4.67, "volume_Å3_per_atom": 36.91, "magnetic_order": "none", "formation_energy_with_spin_orbit_eV_per_atom": -1.561, "band_gap_with_spin_orbit_eV": 2.37, "least_direct_gap_with_spin_orbit_eV": 2.6, "dimensions_of_bonding": 3, "is_polar": false, "nearest_neighbours_Å": {"Mg–Br": 2.65, "Pb–Br": 2.93, "Cs–Br": 4.01}, "neighbours": {"Cs1": "12 Br at 4.03 Å [CsBr₁₂ cuboctahedron]", "Cs2": "12 Br (3 at 4.01, 6 at 4.03 and 3 at 4.04 Å) [CsBr₁₂ cuboctahedron]", "Pb": "6 Br (3 at 2.93 and 3 at 2.96 Å) [PbBr₆ octahedron, angles 87 to 93°]", "Mg": "6 Br at 2.65 Å [MgBr₆ octahedron]", "Br1": "2 Pb at 2.93 Å (180° apart) and 4 Cs (2 at 4.03 and 2 at 4.04 Å)", "Br2": "1 Mg at 2.65 Å, 1 Pb at 2.96 Å and 4 Cs (1 at 4.01 and 3 at 4.03 Å)"}, "lowest_mixture_of_other_formulas": [{"formula": "CsPbBr3", "space_group": "Pnma", "share_of_atoms": 0.667, "formation_energy_eV_per_atom": -1.491, "structure_is_from": "the Materials Project"}, {"formula": "CsMgBr3", "space_group": "P6_3/mmc", "share_of_atoms": 0.333, "formation_energy_eV_per_atom": -1.908, "structure_is_from": "the Materials Project"}], "energy_above_that_mixture_meV_per_atom": 31}, "structure": {"cell": {"a": 8.055, "c": 9.853}, "sites": [["Cs", "1a", 0, 0, 0], ["Cs", "2d", "1/3", "2/3", 0.3359], ["Pb", "2d", "1/3", "2/3", 0.8191], ["Mg", "1b", 0, 0, 0.5], ["Br", "3e", 0.5, 0, 0], ["Br", "6i", 0.1553, 0.8447, 0.6555]], "relaxed_in": "r²SCAN+rVV10", "before_relaxation": {"source": "a calculated one from the Alexandria database", "space_group": "P-3m1", "cell": {"a": 8.2, "c": 10.053}, "sites": [["Cs", "1a", 0, 0, 0], ["Cs", "2d", "1/3", "2/3", 0.3375], ["Pb", "2d", "1/3", "2/3", 0.8199], ["Mg", "1b", 0, 0, 0.5], ["Br", "3e", 0.5, 0, 0], ["Br", "6i", 0.1558, 0.8442, 0.655]]}}, "notes_on_the_results": {"notes": ["Through its 6 Br, Pb shares corners with 3 Pb (Pb–Br–Pb 180°) and 3 Mg. Through its 6 Br, Mg shares corners with 6 Pb. That count leaves out Cs.", "No moments survive from a start with parallel spins.", "The band gap is indirect, from a point near k = (0.12, 0.15, 0.01) to Γ. At their nearest, the two edges' k-points lie 0.22 Å⁻¹ apart. The least direct gap lies at Γ. Here k is in the reciprocal axes of the conventional cell."], "on_the_method": {"known_error": "On compounds with a large volume per atom in our tests, it missed measured formation enthalpies by 0.06 eV per atom and volumes by 1.7% on average. Its competing phases and elements may have used any of our builds. Put on one zero, their energies agreed within 0.13 meV per atom in nine of ten, but about one magnetic run in fifty ended in another state."}}, "run_times": {"relaxation_and_ground_state": ["The learned potential PET-MAD, first guess at the structure, which DFT may not use (15 atoms): 23 s on 4 vCPUs (AMD EPYC).", "r²SCAN+rVV10 single point, 2 runs (15 atoms, 18 k-points): 12 s and 22 s (spin-polarised) on 4 vCPUs (Intel Xeon).", "r²SCAN+rVV10 relaxation, 2 runs (15 atoms): 8 s (18 k-points, 7 steps) and 27 s (100 k-points, 2 steps) on 16 vCPUs.", "r²SCAN+rVV10 single point with band energies, 3 runs (15 atoms, 18 k-points): from 3 s (bands at 19 k-points) to 12 s (bands at 50 k-points) on 16 vCPUs, summing to 18 s.", "r²SCAN+rVV10+SOC single point with band energies, 2 runs (15 atoms, 18 k-points): 16 s (bands at 9 k-points) and 48 s (with a search for the band edges over many further k-points) on 16 vCPUs (Intel Xeon).", "Together these used 35 vCPU-minutes."]}}